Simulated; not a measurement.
{"formula": "KPCl6", "space_group": "F-43m", "property": "effective masses", "method": {"name": "r²SCAN+rVV10 without spin–orbit coupling or phonons, as the bare bands' conductivity masses, averaged over each edge's carriers at 300 K", "program": "The DFT code and BoltzTraP2 26.3.1", "known_error": "In our tests against HSE06 with spin–orbit coupling, r²SCAN's mean masses were 8% off for the electrons of 12 semiconductors and 13% off for the holes of nine, which were mostly too light."}, "notes": ["The distance to the next band is the least at one k-point, among the states within 0.1 eV of the edge.", "Spin–orbit coupling splits a degenerate valence top, and in our tests on nine cubic crystals made the holes' density-of-states mass 1.8 times lighter.", "The remaining notes are on the crystal's structure and ground state.", "The gap of a halide in r²SCAN+rVV10 is typically 25 to 35% too narrow, by our tests."], "values": {"electron_mass_mₑ": 0.55, "electron_density_of_states_mass_mₑ": 0.53, "effective_density_of_conduction_states_at_300_K_per_cm3": 9.7e+18, "conduction_bottom_at": "Γ", "distance_to_the_next_conduction_band_eV": 4.14, "hole_mass_mₑ": 2.0, "hole_density_of_states_mass_mₑ": 8.3, "effective_density_of_valence_states_at_300_K_per_cm3": 6e+20, "valence_top_at": "Γ", "distance_to_the_next_valence_band_eV": 0.0}, "structure": {"cell": {"a": 9.45}, "sites": [["K", "4a", 0, 0, 0], ["P", "4c", 0.25, 0.25, 0.25], ["Cl", "24g", 0.0217, 0.25, 0.25]], "relaxed_in": "r²SCAN+rVV10", "starting_structure": "a calculated one, made by putting other elements into a structure from the Materials Project or the Crystallography Open Database and relaxing it with the learned potential PET-OMat"}, "ground_state": {"method": "r²SCAN+rVV10", "program": "dft", "energy_above_hull_meV_per_atom": 29, "magnetic_order": "none"}, "notes_on_the_results": {"notes": ["Three bands meet at the valence top, to within 5 meV."]}, "run_times": {"this_property": ["r²SCAN+rVV10 single point with band energies, 3 runs (8 atoms, 4×4×4 k-mesh): from 6 s (bands at 2 k-points) to 20 s (bands at 84 k-points) on 4 vCPUs (Intel Xeon), summing to 34 s.", "r²SCAN+rVV10 single point with band energies, 3 runs (8 atoms, 4×4×4 k-mesh): from 11 s to 12 s (both of those: bands at 320 k-points) on 16 vCPUs (Intel Xeon), summing to 35 s.", "BoltzTraP2, band interpolation and Boltzmann transport (8 atoms, 4 bands, 197 irreducible k-points): 5 s on 4 vCPUs (AMD EPYC).", "Together these used 12 vCPU-minutes."]}}